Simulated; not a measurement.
{"formula": "C3H5CdNO2S", "space_group": "P2_12_12_1", "property": "piezoelectric response", "method": {"name": "r²SCAN+rVV10, from the Berry phases and stresses of strained cells, the Born charges and the vibrations at Γ, at 0 K, with the response to a field in r²SCAN", "program": "dft", "known_error": "In our tests of r²SCAN on three crystals like wurtzite, d₃₃ was 2 to 20% from the measured one, and a soft crystal's coefficients, or those whose electrons' and atoms' parts largely cancel, can be much further off."}, "notes": ["The H nuclei's zero-point motion is left out, and can change the response greatly where a hydrogen bond is short or a group of atoms turns easily.", "The coefficients are the independent ones of one domain, in Voigt's notation, with x along a and y in the plane of a and b. e is for a held strain, and d for a free crystal. Both change sign in the inverted crystal.", "The remaining notes are on the crystal's structure and ground state.", "The gap in r²SCAN+rVV10 is typically 20 to 30% too narrow, by our tests."], "caution": "Some of these results are doubtful; see the notes after them.", "values": {"largest_longitudinal_e_C_per_m2": 0.05, "largest_longitudinal_d_pC_per_N": 1.6, "largest_shear_d_pC_per_N": 7.1, "size_of_hydrostatic_d_pC_per_N": 0.0, "largest_longitudinal_g_mV_m_per_N": 23.7, "largest_thickness_coupling_k2_percent": 0.1, "largest_shear_thickness_coupling_k2_percent": 0.4, "largest_clamped_film_e31f_C_per_m2": 0.1, "largest_harvesting_figure_GPa": 0.12, "e_C_per_m2": {"e14": 0.09, "e25": -0.02, "e36": 0.06}, "d_pC_per_N": {"d14": 7.1, "d25": -1.0, "d36": 2.1}, "elastic_constants_GPa": {"C11": 69.1, "C12": 30.1, "C13": 18.5, "C22": 74.4, "C23": 21.1, "C33": 51.4, "C44": 12.8, "C55": 15.9, "C66": 26.2}}, "structure": {"cell": {"a": 5.583, "b": 9.466, "c": 9.488}, "sites": [["N", "4a", 0.0506, 0.007, 0.4244], ["H", "4a", 0.0048, 0.3983, 0.4532], ["H", "4a", 0.0158, 0.4659, 0.1667], ["H", "4a", 0.0678, 0.4905, 0.6116], ["H", "4a", 0.1466, 0.6979, 0.0739], ["H", "4a", 0.1955, 0.065, 0.3944], ["Cd", "4a", 0.1472, 0.8374, 0.5919], ["C", "4a", 0.0476, 0.6429, 0.8623], ["C", "4a", 0.1251, 0.6011, 0.0115], ["C", "4a", 0.1302, 0.4696, 0.5048], ["O", "4a", 0.1128, 0.0737, 0.6987], ["O", "4a", 0.1647, 0.745, 0.8099], ["S", "4a", 0.1305, 0.6351, 0.4042]], "relaxed_in": "r²SCAN+rVV10", "starting_structure": "a measured one from the Crystallography Open Database"}, "ground_state": {"method": "r²SCAN+rVV10", "program": "dft", "energy_above_hull_meV_per_atom": 152, "magnetic_order": "none"}, "notes_on_the_results": {"notes": ["The longitudinal e is largest in size along (x, y, z) = (0.58, 0.58, 0.58), at +0.05 C/m². Of that, +0.07 comes from the electrons with the atoms held, and −0.02 from the atoms' shifts.", "A plate's most nearly longitudinal thickness vibration has a coupling k² of up to 0.1%, with the plate's normal along (x, y, z) = (0.49, 0.53, 0.69). Along it, the static permittivity with the cell held is 7.1, and the stiffness against stretching is 57 GPa. A shear thickness vibration's k² is up to 0.4%, with the normal along (x, y, z) = (0.55, 0.00, 0.83). Its motion is along (x, y, z) = (0.00, 1.00, 0.00), with an e of 0.07 C/m² in size and a stiffness at zero field of 16.9 GPa. The static permittivity along that normal is 6.9.", "In a film that its substrate holds in the plane, the transverse coefficient e₃₁,f, which is the charge on its faces for a stretch in the plane, is up to 0.10 C/m² in size, with the film's normal along (x, y, z) = (0.82, 0.44, 0.38). With that normal, e₃₁,f is −0.10 C/m² for a stretch along (x, y, z) = (−0.09, 0.74, −0.67), against +0.04 for one across that. Of the −0.10, −0.08 comes from the electrons with the atoms held, and −0.02 from the atoms' shifts. The harvesting figure e₃₁,f²/ε is up to 0.12 GPa, with the normal along (x, y, z) = (0.65, 0.55, 0.52), where e₃₁,f is 0.09 C/m² in size and the film's relative permittivity is 8.5.", "In size, the largest longitudinal d is 1.6 pC/N, along (x, y, z) = (0.58, 0.58, 0.58). The largest voltage coefficient g of a plate with electrodes on its faces, which is d over the free crystal's permittivity, both along its normal, is 23.7 mV m/N, along (x, y, z) = (0.48, 0.58, 0.66). The largest shear coefficient of any cut is 7.1 pC/N in size, with the field along a, and the shear in the plane normal to the field. The crystal isn't polar, so an equal pressure on all sides gives no polarisation.", "No total e here reaches 0.1 C/m², and two programs' values can differ by 0.02 C/m², so e and the figures that follow from it are rough."]}, "run_times": {"this_property": ["r²SCAN+rVV10 finite-difference Γ-point phonons with their ground state (52 atoms, 24 k-points): 26 min on 16 vCPUs (Intel Xeon).", "r²SCAN DFPT permittivity and Born charges with their ground state (52 atoms, 24 k-points, further k-points of its own for the field's response): 51 s on 16 vCPUs (Intel Xeon).", "r²SCAN+rVV10 single point with Berry-phase polarisation, 7 runs (52 atoms, 45 k-points): 12 to 26 s each on 16 vCPUs, summing to 2.4 min.", "Together these used 7.7 vCPU-hours."]}}